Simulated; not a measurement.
{"formula": "MgCd2S3", "space_group": "Cmc2_1", "property": "Seebeck coefficient against doping and temperature", "of": {"carriers": "holes"}, "method": {"name": "Boltzmann equation at a constant relaxation time, on HSE06's bands with spin–orbit coupling, as our own script fitted them to its levels and r²SCAN's", "program": "The DFT code and BoltzTraP2 26.3.1", "known_error": "In our only tests with gaps over 1 eV in r²SCAN, on three oxides and TiCoSb, whose gaps reach 2.2 eV, it fell short of all 14 measured coefficients, typically by a third."}, "notes": ["BoltzTraP2 interpolated the bands from 99 k-points that symmetry leaves distinct, and misses further points near the edges by about 1 meV.", "Each mass is that of one parabolic band with as many holes and the same conductivity or Seebeck coefficient.", "The values without an axis are for grains of all orientations side by side.", "While one sign of carrier conducts, the coefficient depends on how the relaxation time changes with energy, and not on its length. The second set of values has scattering in proportion to the density of states, which in doped crystals missed measurements by more, nearly always falling short, and sometimes had the wrong sign.", "Doping only moves the Fermi level in the static crystal's bands, which is crude at 10²¹ per cm³. Phonon drag and polarons are left out, and whether the crystal can be so doped or so heated isn't calculated.", "The remaining notes are on the crystal's structure and ground state.", "The gap in r²SCAN is typically 20 to 30% too narrow, by our tests."], "caution": "Some of these results are doubtful; see the notes after them.", "structure": {"cell": {"a": 12.341, "b": 7.125, "c": 6.669}, "sites": [["Mg", "4a", 0, 0.1645, 0], ["Cd", "8b", 0.1652, 0.3313, 0.4989], ["S", "4a", 0, 0.1559, 0.3675], ["S", "8b", 0.1617, 0.3289, 0.8817]], "relaxed_in": "r²SCAN", "starting_structure": "a calculated one from the Alexandria database"}, "values": {"net_doping_per_cm3": [1e+18, 1e+19, 1e+20, 1e+21], "seebeck_coefficient_microvolt_per_K": {"300 K": [595, 398, 214, 83], "600 K": [706, 508, 314, 140], "900 K": [761, 563, 366, 179]}, "seebeck_coefficient_with_scattering_by_density_of_states_microvolt_per_K": {"300 K": [519, 324, 147, 51], "600 K": [631, 434, 243, 91], "900 K": [693, 495, 300, 125]}, "seebeck_coefficient_by_axis_microvolt_per_K": {"a": {"300 K": [594, 397, 212, 82], "600 K": [702, 504, 310, 135], "900 K": [754, 556, 359, 170]}, "b": {"300 K": [590, 394, 210, 82], "600 K": [703, 505, 311, 139], "900 K": [758, 560, 363, 176]}, "c": {"300 K": [601, 404, 219, 86], "600 K": [713, 516, 321, 147], "900 K": [770, 572, 375, 188]}}, "conductivity_over_relaxation_time_1e18_per_ohm_m_s": {"300 K": [0.018, 0.18, 1.8, 17], "600 K": [0.017, 0.17, 1.7, 17], "900 K": [0.017, 0.16, 1.6, 16]}, "conductivity_over_relaxation_time_by_axis_1e18_per_ohm_m_s": {"a": {"300 K": [0.018, 0.18, 1.7, 17], "600 K": [0.017, 0.17, 1.7, 16], "900 K": [0.015, 0.15, 1.5, 14]}, "b": {"300 K": [0.019, 0.19, 1.9, 18], "600 K": [0.018, 0.18, 1.8, 17], "900 K": [0.017, 0.17, 1.7, 16]}, "c": {"300 K": [0.018, 0.18, 1.8, 18], "600 K": [0.018, 0.18, 1.8, 18], "900 K": [0.017, 0.17, 1.7, 17]}}, "fermi_level_below_the_valence_band_top_eV": {"300 K": [-0.11, -0.05, 0.02, 0.15], "600 K": [-0.28, -0.16, -0.04, 0.13], "900 K": [-0.48, -0.3, -0.12, 0.1]}, "conductivity_mass_in_electron_masses": {"300 K": [1.5, 1.5, 1.6, 1.6], "600 K": [1.6, 1.6, 1.6, 1.7], "900 K": [1.7, 1.7, 1.7, 1.8]}, "seebeck_mass_in_electron_masses": {"300 K": [2.2, 2.2, 2.3, 2.9], "600 K": [2.6, 2.6, 2.6, 2.8], "900 K": [2.6, 2.7, 2.7, 2.7]}, "highest_power_factor_over_relaxation_time_1e10_W_per_m_K2_s": {"300 K": 12, "600 K": 33, "900 K": 50}, "doping_at_that_power_factor_per_cm3": {"300 K": 8e+20, "600 K": 1e+21, "900 K": 1e+21}, "seebeck_coefficient_at_that_power_factor_microvolt_per_K": {"300 K": 96, "600 K": 140, "900 K": 179}, "with_a_coefficient_of_at_least_100_microvolt_per_K": {"highest_power_factor_over_relaxation_time_1e10_W_per_m_K2_s": {"300 K": 12}, "doping_at_that_power_factor_per_cm3": {"300 K": 7e+20}, "seebeck_coefficient_at_that_power_factor_microvolt_per_K": {"300 K": 101}}, "gap_of_these_bands_eV": 2.92}, "ground_state": {"method": "r²SCAN", "program": "dft", "energy_above_hull_meV_per_atom": 8, "magnetic_order": "none"}, "notes_on_the_results": {"notes": ["The bands are r²SCAN's, corrected by a fit to HSE06's own levels at 38 k-points. Near the edges the fit misses a point that is left out of it by about 3 meV, on average.", "The bands have a gap of 2.92 eV, against a gap of 2.39 eV in r²SCAN with spin–orbit coupling.", "Within 0.3 eV of their top, the valence bands have maxima at Γ (one valley, shared by 2 bands) and at Γ (one valley, 0.08 eV lower).", "The highest power factor is sought among the dopings of 10¹⁷ to 10²¹ per cm³ that give the coefficient the carriers' own sign, and leave the Fermi level within 0.5 eV of the gap. At 600 and 900 K it is still rising at one of those limits. At 300 K its coefficient is under 100 μV/K in size, so the carriers' own conduction of heat would leave a poor thermoelectric."]}, "run_times": {"this_property": ["r²SCAN+SOC single point with band energies, 4 runs (12 atoms, 36 k-points): from 21 s (bands at 8 k-points) to 94 s (bands at 58 k-points) on 16 vCPUs, summing to 3.2 min.", "Gaussian-process model of a hybrid's correction to the bands, 3 runs: 1 to 2 s each on 4 vCPUs (Intel Xeon), summing to 4 s.", "HSE06+SOC single point with band energies, 3 runs (12 atoms, 3×3×3 k-mesh, light settings): from 87 s to 2.3 min (both of those: bands at 9 k-points) on 32 vCPUs, summing to 5.8 min.", "BoltzTraP2, band interpolation and Boltzmann transport (12 atoms, 22 bands, 99 irreducible k-points): 5 s on 4 vCPUs (Intel Xeon).", "BoltzTraP2, band interpolation and search for valleys (12 atoms, 22 bands, 99 irreducible k-points): 4 s on 4 vCPUs (Intel Xeon).", "Together these used 4.0 vCPU-hours."]}}